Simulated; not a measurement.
{"formula": "NaMn(SCN)3·3H2O", "space_group": "P-3", "property": "phonon spectrum", "method": {"name": "harmonic phonons by finite displacements in r²SCAN+rVV10", "program": "The DFT code for the forces and phonopy 4.13 for the interpolation, with our own scripts for the force constants and sums", "known_error": "In our tests of r²SCAN on magnetic insulators, mostly with a U, the highest optical frequency at Γ, without any longitudinal shift, was typically 1% from the measured one and at worst 35% (17 crystals), and the entropy, which lacks the spins' part, up to 22% too low (4)."}, "notes": ["The force constants are from frozen waves at 4 distinct wavevectors, on a superlattice that is at least 12 Å across.", "The LO–TO splitting is from Born charges and ε∞ found by perturbation theory with PBEsol+U, on the crystal as relaxed in PBEsol+U, with a U of 3.9 eV on Mn, so the longitudinal modes and the highest frequency are less sure than the rest.", "The optical frequencies at Γ are without the shift of the longitudinal modes.", "The sums over the modes are given whether or not the crystal survives to each temperature, and leave out anharmonicity, thermal expansion and the spins' part.", "An instability between the calculated wavevectors could be missed, as could a weak one to a uniform strain.", "The Debye temperature is that of a Debye spectrum with the same mean frequency, and can lie far from the usual one, which rests on the sound waves.", "The dispersion's lines are in the reciprocal axes of the conventional cell, and run from Γ up to the wave that doubles the primitive cell. A point with * is interpolated, which is least sure for the lowest branches, and can make a real mode imaginary. At ζ = 0 the longitudinal modes have their shift for that direction. Only the lowest and the highest modes are listed, and … stands for the rest.", "The remaining notes are on the crystal's structure and ground state.", "Without a U, the gap in r²SCAN+rVV10 of a compound with moments on an open d shell can be several times too narrow.", "r²SCAN+rVV10 can choose the wrong magnetic order, or give one to a crystal that really has none."], "caution": "Some of these results are doubtful; see the notes after them.", "structure": {"cell": {"a": 9.952, "c": 6.155}, "sites": [["Na", "1a", 0, 0, 0], ["Na", "1b", 0, 0, 0.5], ["Mn", "2d", "1/3", "2/3", 0.0311], ["C", "6g", 0.0248, 0.4166, 0.782], ["O", "6g", 0.0214, 0.8306, 0.7582], ["N", "6g", 0.147, 0.4835, 0.8665], ["H", "6g", 0.0718, 0.2706, 0.2579], ["H", "6g", 0.1064, 0.8099, 0.7719], ["S", "6g", 0.1432, 0.678, 0.3369]], "relaxed_in": "r²SCAN+rVV10", "starting_structure": "a measured one from the Crystallography Open Database"}, "values": {"has_imaginary_modes": false, "highest_frequency_cm-1": 3709, "optical_frequencies_at_gamma_cm-1": [56, 67, 67, 72, 77, 77, 78, 78, 86, 86, 92, 93, 102, 102, 114, 117, 117, 118, 118, 138, 143, 143, 145, 145, 150, 150, 157, 158, 165, 165, 168, 172, 172, 172, 175, 176, 182, 185, 185, 191, 191, 193, 213, 213, 219, 219, 238, 240, 241, 243, 243, 247, 251, 251, 289, 289, 318, 401, 402, 420, 420, 425, 425, 449, 461, 463, 463, 464, 464, 468, 474, 474, 475, 483, 483, 491, 496, 508, 508, 518, 518, 550, 561, 568, 568, 572, 572, 821, 822, 822, 823, 823, 826, 1621, 1621, 1624, 1631, 1631, 1633, 2102, 2102, 2102, 2104, 2104, 2140, 3546, 3546, 3547, 3547, 3547, 3561, 3695, 3698, 3698, 3698, 3698, 3699], "highest_longitudinal_frequency_at_gamma_cm-1": 3709, "frequencies_at_zone_boundary_cm-1": {"M": [36, 39, 40, 43, 53, 58, 68, 73, 73, 78, 79, 84, 94, 95, 100, 103, 104, 111, 112, 119, 123, 129, 131, 138, 141, 142, 146, 150, 153, 156, 156, 158, 161, 166, 168, 170, 177, 180, 182, 183, 187, 190, 191, 192, 200, 213, 213, 216, 219, 237, 238, 238, 245, 247, 251, 256, 266, 289, 289, 318, 401, 402, 419, 420, 426, 428, 448, 461, 464, 465, 466, 467, 470, 472, 473, 476, 479, 489, 489, 492, 507, 512, 520, 535, 552, 562, 567, 568, 571, 572, 821, 821, 821, 823, 824, 826, 1621, 1622, 1624, 1627, 1630, 1639, 2095, 2101, 2104, 2107, 2134, 2139, 3545, 3547, 3547, 3549, 3555, 3562, 3694, 3697, 3698, 3699, 3699, 3706], "L": [38, 48, 49, 54, 60, 61, 66, 75, 75, 80, 82, 86, 89, 92, 98, 101, 105, 110, 110, 114, 116, 122, 127, 128, 141, 142, 148, 151, 152, 154, 156, 158, 160, 164, 171, 173, 176, 177, 180, 183, 187, 190, 193, 196, 197, 198, 200, 231, 235, 237, 238, 239, 246, 249, 251, 257, 271, 279, 279, 309, 409, 422, 434, 434, 438, 441, 459, 464, 467, 467, 469, 469, 474, 478, 484, 486, 492, 492, 495, 505, 512, 515, 517, 520, 547, 556, 560, 565, 569, 576, 821, 822, 822, 823, 824, 825, 1621, 1621, 1623, 1623, 1631, 1632, 2097, 2104, 2111, 2112, 2116, 2124, 3546, 3547, 3548, 3549, 3551, 3554, 3695, 3696, 3698, 3699, 3699, 3700], "A": [41, 41, 47, 47, 54, 56, 71, 71, 78, 78, 91, 92, 92, 94, 100, 100, 109, 109, 109, 110, 114, 114, 127, 128, 148, 148, 149, 149, 156, 156, 157, 157, 161, 168, 170, 173, 174, 174, 181, 187, 187, 191, 191, 192, 195, 195, 200, 232, 238, 238, 238, 240, 240, 249, 251, 251, 271, 279, 279, 309, 412, 425, 432, 432, 438, 438, 462, 462, 466, 467, 469, 469, 476, 480, 484, 484, 493, 496, 496, 509, 509, 511, 517, 517, 552, 559, 559, 568, 568, 568, 822, 822, 822, 823, 823, 825, 1624, 1624, 1624, 1624, 1629, 1629, 2100, 2100, 2106, 2106, 2115, 2131, 3545, 3545, 3547, 3547, 3551, 3556, 3697, 3697, 3697, 3697, 3698, 3698]}, "dispersion_cm-1": {"(ζ, 0, 0)": {"ζ = 0": [0, 0, 0, 56, 67, 69, 72, 77, 77, 78, 79, 86, 90, 92, 93, 102, 102, 114, 117, 117, "…", 3695, 3698, 3698, 3698, 3699, 3709], "ζ = 1/4*": [19, 22, 39, 52, 61, 62, 68, 72, 74, 79, 80, 84, 91, 92, 99, "…", 3697, 3698, 3699, 3699, 3708], "ζ = 1/2": [36, 39, 40, 43, 53, 58, 68, 73, 73, 78, 79, 84, 94, 95, 100, "…", 3697, 3698, 3699, 3699, 3706]}, "(ζ, ζ, 0)": {"ζ = 0": [0, 0, 0, 56, 67, 69, 72, 77, 77, 78, 79, 86, 90, 92, 93, 102, 102, 114, 117, 117, "…", 3695, 3698, 3698, 3698, 3699, 3709], "ζ = 1/3*": [33, 36, 36, 49, 53, 53, 69, 69, 76, 81, 81, 89, 91, 91, 103, 103, 106, 112, 117, 117, 125, 126, 126, "…", 3562, 3694, 3697, 3697, 3699, 3703, 3703], "ζ = 1/2": [36, 39, 40, 43, 53, 58, 68, 73, 73, 78, 79, 84, 94, 95, 100, "…", 3697, 3698, 3699, 3699, 3706]}, "(0, 0, ζ)": {"ζ = 0": [0, 0, 0, 58, 67, 67, 72, 77, 77, 78, 78, 86, 86, 92, 93, 102, 102, 114, 117, 117, 118, 118, 138, 143, 143, "…", 3561, 3695, 3698, 3698, 3698, 3698, 3699], "ζ = 1/4*": [26, 26, 42, 59, 59, 62, 71, 71, 72, 80, 80, 91, 91, 92, 97, 100, 100, 111, 111, 115, 119, 119, 134, "…", 3559, 3696, 3697, 3697, 3698, 3698, 3698], "ζ = 1/2": [41, 41, 47, 47, 54, 56, 71, 71, 78, 78, 91, 92, 92, 94, 100, 100, 109, 109, 109, 110, 114, 114, 127, "…", 3551, 3556, 3697, 3697, 3697, 3697, 3698, 3698]}}, "density_of_states": {"bin_width_cm-1": 200, "percent_of_modes": [38, 12, 25, 0, 5, 0, 0, 0, 5, 0, 5, 0, 0, 0, 0, 0, 0, 5, 5]}, "mean_frequency_cm-1": 790, "mean_frequency_by_element_cm-1": {"Na": 191, "Mn": 158, "C": 750, "O": 353, "N": 545, "H": 1633, "S": 241}, "debye_temperature_of_the_mean_frequency_K": 1516, "widest_gap_cm-1": 1401, "branch_groups": [{"branches": 57, "range_cm-1": [0, 271], "kinetic_energy_percent": {"S": 26, "O": 26, "N": 19, "Mn": 10}}, {"branches": 2, "range_cm-1": [279, 289], "kinetic_energy_percent": {"O": 48, "Na": 42}}, {"branches": 1, "range_cm-1": [309, 318], "kinetic_energy_percent": {"Na": 63, "O": 31}}, {"branches": 6, "range_cm-1": [400, 441], "kinetic_energy_percent": {"H": 84}}, {"branches": 18, "range_cm-1": [448, 536], "kinetic_energy_percent": {"C": 45, "H": 36, "N": 14}}, {"branches": 6, "range_cm-1": [544, 576], "kinetic_energy_percent": {"H": 87}}, {"branches": 6, "range_cm-1": [820, 826], "kinetic_energy_percent": {"N": 40, "S": 38, "C": 21}}, {"branches": 6, "range_cm-1": [1620, 1640], "kinetic_energy_percent": {"H": 93}}, {"branches": 6, "range_cm-1": [2093, 2144], "kinetic_energy_percent": {"C": 60, "N": 39}}, {"branches": 6, "range_cm-1": [3545, 3562], "kinetic_energy_percent": {"H": 95}}, {"branches": 6, "range_cm-1": [3694, 3709], "kinetic_energy_percent": {"H": 94}}], "zero_point_energy_meV_per_atom": 147.0, "vibrational_free_energy_meV_per_atom": {"50 K": 147, "100 K": 144, "200 K": 133, "298 K": 116, "600 K": 31, "1000 K": -127}, "vibrational_entropy_J_per_K_mol_atoms": {"50 K": 2.2, "100 K": 6.5, "200 K": 14.2, "298 K": 20.2, "600 K": 32.7, "1000 K": 43.1}, "isochoric_heat_capacity_J_per_K_mol_atoms": {"50 K": 4.0, "100 K": 8.6, "200 K": 13.7, "298 K": 16.2, "600 K": 19.4, "1000 K": 21.3}, "isochoric_specific_heat_at_298_K_J_per_g_K": 1.06, "mean_on_site_force_constant_N_per_m": {"Na": 64, "Mn": 109, "C": 752, "O": 568, "N": 597, "H": 277, "S": 226}, "rms_displacement_along_one_axis_at_298_K_Å": {"Na": 0.187, "Mn": 0.149, "C": 0.149, "O": 0.185, "N": 0.174, "H": 0.249, "S": 0.16}, "rms_displacement_along_one_axis_at_0_K_Å": {"Na": 0.077, "Mn": 0.055, "C": 0.07, "O": 0.084, "N": 0.08, "H": 0.165, "S": 0.065}, "rms_displacement_by_axis_at_298_K_Å": {"Na": {"c": 0.142, "perpendicular to c": 0.206}, "Mn": {"c": 0.16, "perpendicular to c": 0.143}, "C": {"c": 0.157, "perpendicular to c": 0.146}, "O": {"c": 0.208, "perpendicular to c": 0.173}, "N": {"c": 0.185, "perpendicular to c": 0.169}, "H": {"c": 0.297, "perpendicular to c": 0.22}, "S": {"c": 0.166, "perpendicular to c": 0.156}}}, "ground_state": {"method": "r²SCAN+rVV10", "program": "dft", "energy_above_hull_meV_per_atom": 151, "magnetic_order": "antiferromagnetic"}, "notes_on_the_results": {"notes": ["The zone's boundary is listed only where a wave doubles the cell. The softest mode there has 41% of its kinetic energy on S, 25% on Mn, 17% on N and 13% on C.", "The displacements are rough, since they rest on long waves that slide layers, chains or molecules past one another.", "The forces are those of its calculated antiferromagnetic order at 0 K.", "The remaining notes are on the crystal's structure and ground state.", "Its volume ends 6% smaller than in the measured structure from which it began. The calculation leaves out thermal and zero-point expansion."]}, "run_times": {"this_property": ["r²SCAN+rVV10 single point, 186 runs (spin-polarised): from 28 s (40 atoms, 48 k-points) to 1.8 min (80 atoms, 24 k-points) on 16 vCPUs, summing to 2.9 h.", "PBEsol+U single point (40 atoms, 24 k-points, spin-polarised): 18 s on 4 vCPUs (Intel Xeon).", "PBEsol+U relaxation, 2 runs (40 atoms, spin-polarised): 26 s (72 k-points, 2 steps) and 30 s (24 k-points, 10 steps) on 16 vCPUs (AMD EPYC).", "PBEsol+U single point with band energies, 2 runs (40 atoms, 72 k-points, spin-polarised): 21 s (bands at 3 k-points) and 37 s (bands at 30 k-points) on 16 vCPUs (AMD EPYC).", "PBEsol+U DFPT permittivity and Born charges with their ground state (40 atoms, 24 k-points, further k-points of its own for the field's response, spin-polarised): 84 s on 16 vCPUs (Intel Xeon).", "phonopy, phonon spectrum and thermal properties from given force constants (40 atoms): 52 s on 4 vCPUs (Intel Xeon).", "phonopy, phonon density of states from given force constants (40 atoms): 20 s on 4 vCPUs (Intel Xeon).", "phonopy, phonon dispersion from given force constants (40 atoms): 2 s on 4 vCPUs (Intel Xeon).", "Together these used 48 vCPU-hours."]}}